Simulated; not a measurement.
{"material": "amorphous SiO₂/largely crystalline HfO₂ with an oxide layer of 50% Al and 50% La", "family": "dipole layers between amorphous silica and largely crystalline hafnia", "design": {"dopant": "Al", "codopant": "La", "share": 50}, "added_cations_1e14_per_cm2": {"Al": 3.63, "La": 3.63}, "method": "Learned potentials made this structure. NEP89 quenched the two films, and PET-MAD relaxed them, and then, with every mass set to 25 u, melted the middle of the stack at 5000 K, held it at 3200 K for 4.5 ps, cooled it to 1400 K in 9 ps and then to 100 K, and relaxed it. r²SCAN at 500 eV (PAW, Γ point, dipole correction) then relaxed it for up to 12 steps, towards 0.12 eV/Å. Atoms tagged 0 stayed where the potentials put them, and those tagged 2 moved as one body. The undoped stacks' and crystalline oxides' values were calculated beforehand in the DFT code, with the same PAW files. A threshold shift is the vacuum step of a blank, which is the same stack with a layer of HfO₂, less this stack's.", "check_against_measurements": "This method missed its check: for six elements, differences between mean shifts were 0.32 V off, where 0.25 was allowed and predicting no change gives 0.44. That supports a large change's direction, and not its size. The other quantities are unchecked. Measured with Al alone, in other stacks: +40 mV for each 10¹⁴/cm² (Suarez-Segovia et al., IEEE Electron Device Letters), and +0.12 V for 0.56 nm of its oxide (Zheng et al., IEEE Transactions on Electron Devices, 2022).", "limits": "There is no silicon channel, gate metal or fixed charge, and the layer was put at the interface by hand. The potentials have no explicit long-range electrostatics. PET-MAD's energies favour large dipoles more than r²SCAN's do, so it probably exaggerates differences between layers. The slab's free faces can set its gap. The melt's height is fixed by an assumed volume for each oxide, which the added thickness mostly repeats.", "note": "This is one small glass. Its step scatters from glass to glass by 0.6 to 1.2 V, depending on the layer, so only the mean of many is a prediction. A state's shares are as the DFT code divides it among the atoms, and another division would give other shares.", "zero_of_the_shifts": "The blank only adds HfO₂ to HfO₂, which should shift nothing, yet its vacuum step lies 0.26 ± 0.05 V from that of the stack with no layer, for an unknown cause. So the zero of these shifts is unsure by about that much, and those from the blank were mostly more negative than the measured ones.", "threshold_shift_of_all_cells_V": {"mean": -0.405, "standard_error": 0.08, "cells": 128, "mean_from_the_stack_with_no_layer": -0.14}, "r2SCAN": {"vacuum_step_hafnia_less_silica_eV": -2.575, "slab_gap_eV": 3.113, "highest_filled_state_shares": {"O": 0.95, "Si": 0.0, "Hf": 0.02, "La": 0.0, "Al": 0.02}, "lowest_empty_state_shares": {"O": 0.4, "Si": 0.0, "Hf": 0.59, "La": 0.01, "Al": 0.0}, "threshold_shift_V": 1.473, "largest_force_left_eV_per_angstrom": 0.066, "dopants": {"Al": {"effective_coordination_number": 3.96, "oxygen_bond_angstrom": 1.788, "share_of_its_oxygens_on_Si": 0.15, "share_of_its_oxygens_on_Hf": 0.69}, "La": {"effective_coordination_number": 4.94, "oxygen_bond_angstrom": 2.416, "share_of_its_oxygens_on_Si": 0.35, "share_of_its_oxygens_on_Hf": 0.6}}, "Si_O_Si_bridges": 44, "oxygens_on_one_Si": 9, "O_O_bonds": 0}, "structure_from_the_learned_potentials": {"cell_angstrom": [10.5, 10.5, 29.0], "elements": "O Si O Si O O Si Si O Si O Si O O O O Si O O O O Si Si O O O Si O O O O O Si O O O O Si O O O O Si O O Si Si Si O O O Si O O Si O O O O O O Si Si O O O O O Si Si Si Si O O O O O Hf O Hf O Hf O O O O Hf O O O Hf O O O Hf Hf O O O O O Hf O O O Hf O O O O O Hf Hf Hf Hf Hf Hf O O Hf O O O O Hf Hf O Hf O O Hf O Hf O O O O Hf Hf Hf O O O O La O Al O La O Al Al La Al O O O O O O La O O O", "tags": "11000111100000111010100001100110101010001001010000001100100111111111110012121112111122121221121111122122122212211212212221221212222211112212121111111111111111111111", "positions_angstrom": [[5.901, 9.249, 17.905], [7.098, 3.64, 10.747], [5.775, 4.204, 5.548], [0.482, 7.724, 6.191], [7.397, 4.171, 7.557], [2.813, 3.775, 10.026], [5.635, 10.329, 10.746], [5.929, 1.169, 13.398], [7.355, 5.067, 10.019], [7.151, 4.893, 6.111], [1.87, 5.605, 8.426], [2.647, 4.184, 8.436], [4.549, 8.046, 6.449], [10.038, 4.964, 7.422], [8.358, 2.841, 11.354], [9.339, 5.528, 12.399], [6.526, 6.428, 9.755], [0.224, 9.252, 5.646], [7.596, 7.66, 9.697], [6.677, 8.81, 7.562], [6.655, 2.627, 9.574], [1.114, 0.074, 6.099], [10.056, 5.0, 5.791], [2.691, 8.866, 8.352], [0.391, 0.531, 7.467], [1.507, 5.536, 11.668], [2.627, 4.368, 11.546], [0.072, 7.45, 7.766], [1.223, 1.496, 5.318], [10.148, 6.005, 9.908], [10.203, 1.474, 12.368], [8.544, 4.627, 5.287], [3.018, 9.352, 9.852], [0.797, 4.043, 5.311], [2.236, 3.255, 12.744], [3.434, 2.932, 5.602], [6.961, 10.278, 9.826], [5.918, 7.465, 7.08], [4.088, 4.281, 7.701], [10.306, 6.548, 5.309], [7.497, 1.09, 13.739], [8.363, 1.619, 7.652], [0.286, 5.98, 8.447], [0.154, 3.619, 10.815], [2.669, 10.062, 6.152], [5.13, 4.185, 13.236], [9.507, 0.617, 8.275], [7.537, 9.067, 8.907], [5.611, 6.534, 8.372], [2.092, 7.518, 6.139], [8.942, 9.605, 8.379], [4.738, 3.371, 6.505], [6.25, 3.823, 12.045], [9.867, 1.276, 9.729], [7.131, 2.637, 8.042], [1.788, 3.089, 7.564], [9.896, 4.359, 17.338], [5.706, 2.26, 7.275], [6.842, 6.506, 6.143], [5.285, 2.596, 13.879], [1.919, 10.154, 10.692], [9.797, 2.259, 10.992], [4.653, 7.722, 11.656], [4.084, 7.592, 13.124], [4.042, 4.787, 12.136], [5.544, 1.041, 11.815], [5.575, 6.553, 11.038], [2.48, 2.178, 14.948], [2.479, 3.695, 14.397], [10.442, 5.205, 11.292], [1.808, 2.898, 5.927], [3.081, 8.616, 6.786], [2.315, 9.718, 14.31], [1.961, 8.938, 23.709], [9.352, 2.665, 19.732], [5.462, 8.936, 23.705], [7.761, 7.654, 19.443], [0.176, 4.287, 19.176], [1.398, 2.57, 18.966], [3.712, 2.539, 23.272], [8.075, 2.078, 16.606], [4.012, 9.512, 18.619], [5.176, 0.059, 14.372], [7.349, 4.138, 18.537], [3.714, 4.008, 21.881], [7.214, 4.007, 21.89], [3.312, 2.093, 19.743], [1.97, 6.495, 23.654], [4.108, 5.134, 17.581], [0.211, 4.011, 21.893], [7.211, 2.534, 23.276], [9.529, 7.808, 17.551], [3.298, 7.76, 19.04], [8.961, 6.494, 23.661], [3.704, 5.875, 19.328], [0.087, 1.043, 19.524], [5.929, 7.741, 15.358], [7.914, 9.865, 16.371], [2.167, 4.717, 20.056], [1.965, 3.687, 23.701], [7.216, 1.282, 21.69], [4.027, 8.621, 14.806], [3.72, 6.536, 21.695], [0.204, 1.285, 21.695], [3.405, 6.976, 15.734], [5.464, 5.125, 22.178], [0.209, 9.257, 21.896], [7.215, 6.535, 21.699], [5.324, 10.106, 20.167], [3.71, 9.256, 21.889], [8.96, 3.686, 23.709], [8.1, 5.169, 14.036], [5.123, 5.827, 15.936], [3.713, 7.787, 23.282], [9.81, 7.403, 19.447], [0.211, 7.79, 23.289], [8.962, 5.126, 22.185], [2.038, 0.227, 19.976], [5.463, 1.242, 23.641], [7.212, 7.787, 23.286], [3.711, 1.281, 21.69], [9.128, 10.034, 20.047], [7.214, 9.254, 21.891], [5.463, 6.492, 23.655], [7.668, 7.84, 16.412], [0.21, 2.538, 23.279], [7.141, 4.635, 15.868], [5.463, 10.37, 22.172], [0.214, 6.537, 21.704], [8.96, 8.938, 23.713], [1.96, 10.374, 22.178], [5.459, 3.684, 23.702], [7.123, 9.599, 19.474], [7.148, 1.008, 18.77], [3.868, 1.131, 18.158], [9.043, 5.522, 19.951], [1.96, 1.246, 23.646], [8.96, 10.374, 22.179], [7.124, 2.633, 19.825], [1.965, 5.127, 22.179], [3.58, 9.591, 16.677], [8.958, 1.243, 23.652], [10.089, 0.872, 14.999], [5.567, 5.576, 20.044], [0.664, 6.313, 16.23], [3.441, 7.988, 10.622], [9.117, 1.794, 13.816], [6.565, 6.528, 17.511], [5.998, 0.873, 16.523], [6.033, 5.412, 13.881], [9.103, 0.662, 16.425], [7.07, 5.908, 19.119], [1.8, 0.546, 16.214], [8.214, 3.8, 16.946], [8.981, 3.475, 14.24], [1.354, 4.656, 14.985], [5.652, 9.013, 11.672], [5.165, 2.8, 19.921], [3.951, 4.423, 14.604], [0.736, 6.245, 18.659], [1.993, 0.726, 12.637], [10.346, 0.444, 17.662], [8.848, 6.717, 15.167], [4.342, 10.336, 9.783]]}, "structure_after_r2SCAN": {"cell_angstrom": [10.5, 10.5, 29.0], "elements": "O Si O Si O O Si Si O Si O Si O O O O Si O O O O Si Si O O O Si O O O O O Si O O O O Si O O O O Si O O Si Si Si O O O Si O O Si O O O O O O Si Si O O O O O Si Si Si Si O O O O O Hf O Hf O Hf O O O O Hf O O O Hf O O O Hf Hf O O O O O Hf O O O Hf O O O O O Hf Hf Hf Hf Hf Hf O O Hf O O O O Hf Hf O Hf O O Hf O Hf O O O O Hf Hf Hf O O O O La O Al O La O Al Al La Al O O O O O O La O O O", "tags": "11000111100000111010100001100110101010001001010000001100100111111111110012121112111122121221121111122122122212211212212221221212222211112212121111111111111111111111", "positions_angstrom": [[6.201, 8.805, 17.909], [7.18, 3.66, 10.764], [5.775, 4.204, 5.548], [0.482, 7.724, 6.191], [7.397, 4.171, 7.557], [2.811, 3.685, 9.985], [5.629, 10.293, 10.739], [5.995, 1.046, 13.384], [7.412, 5.08, 10.021], [7.151, 4.893, 6.111], [1.87, 5.605, 8.426], [2.647, 4.184, 8.436], [4.549, 8.046, 6.449], [10.038, 4.964, 7.422], [8.406, 2.768, 11.273], [9.426, 5.346, 12.431], [6.544, 6.413, 9.738], [0.224, 9.252, 5.646], [7.595, 7.661, 9.7], [6.677, 8.81, 7.562], [6.623, 2.694, 9.585], [1.114, 0.074, 6.099], [10.056, 5.0, 5.791], [2.691, 8.866, 8.352], [0.391, 0.531, 7.467], [1.615, 5.366, 11.747], [2.69, 4.156, 11.535], [0.072, 7.45, 7.766], [1.223, 1.496, 5.318], [10.235, 5.941, 9.955], [10.168, 1.353, 12.36], [8.544, 4.627, 5.287], [3.014, 9.315, 9.859], [0.797, 4.043, 5.311], [2.286, 3.02, 12.708], [3.434, 2.932, 5.602], [6.949, 10.263, 9.819], [5.918, 7.465, 7.08], [4.088, 4.281, 7.701], [10.306, 6.548, 5.309], [7.55, 0.903, 13.816], [8.363, 1.619, 7.652], [0.286, 5.98, 8.447], [0.232, 3.513, 10.822], [2.669, 10.062, 6.152], [5.186, 4.07, 13.26], [9.507, 0.617, 8.275], [7.537, 9.067, 8.907], [5.611, 6.534, 8.372], [2.092, 7.518, 6.139], [8.942, 9.605, 8.379], [4.738, 3.371, 6.505], [6.602, 3.97, 12.241], [9.917, 1.205, 9.73], [7.131, 2.637, 8.042], [1.788, 3.089, 7.564], [9.929, 3.989, 17.339], [5.706, 2.26, 7.275], [6.842, 6.506, 6.143], [5.415, 2.498, 13.818], [1.924, 10.046, 10.777], [9.846, 2.178, 10.987], [4.648, 7.652, 11.613], [4.066, 7.43, 13.066], [4.192, 4.452, 12.013], [5.683, 1.011, 11.791], [5.586, 6.49, 11.023], [2.599, 1.898, 14.911], [2.52, 3.41, 14.348], [10.543, 5.093, 11.314], [1.808, 2.898, 5.927], [3.081, 8.616, 6.786], [2.326, 9.45, 14.541], [2.056, 8.51, 23.758], [9.464, 2.263, 19.776], [5.556, 8.508, 23.754], [7.822, 7.179, 19.529], [0.258, 3.873, 19.15], [1.494, 2.158, 18.919], [3.807, 2.111, 23.32], [8.247, 1.693, 16.613], [4.3, 9.102, 18.571], [5.206, -0.079, 14.296], [7.428, 3.74, 18.527], [3.809, 3.58, 21.929], [7.308, 3.579, 21.938], [3.384, 1.709, 19.83], [2.065, 6.067, 23.702], [4.125, 4.766, 17.607], [0.306, 3.583, 21.941], [7.306, 2.106, 23.324], [9.51, 7.39, 17.621], [3.463, 7.413, 19.0], [9.056, 6.066, 23.709], [3.754, 5.503, 19.344], [0.186, 0.637, 19.547], [5.945, 7.541, 15.432], [8.148, 9.508, 16.253], [2.252, 4.299, 20.097], [2.06, 3.259, 23.75], [7.31, 0.854, 21.738], [4.048, 8.327, 14.818], [3.815, 6.108, 21.744], [0.299, 0.857, 21.743], [3.436, 6.712, 15.756], [5.559, 4.698, 22.226], [0.304, 8.829, 21.944], [7.309, 6.107, 21.747], [5.475, 9.621, 20.2], [3.805, 8.828, 21.937], [9.054, 3.258, 23.758], [8.054, 4.856, 13.937], [5.163, 5.557, 15.979], [3.808, 7.36, 23.33], [9.878, 6.939, 19.495], [0.306, 7.362, 23.337], [9.056, 4.699, 22.234], [2.07, -0.127, 20.084], [5.558, 0.815, 23.69], [7.307, 7.359, 23.334], [3.805, 0.854, 21.738], [9.277, 9.59, 20.089], [7.309, 8.826, 21.94], [5.558, 6.064, 23.703], [7.717, 7.512, 16.414], [0.305, 2.111, 23.328], [7.129, 4.244, 15.822], [5.557, 9.942, 22.221], [0.308, 6.109, 21.752], [9.054, 8.51, 23.762], [2.055, 9.946, 22.227], [5.554, 3.256, 23.75], [7.298, 9.173, 19.54], [7.285, 0.593, 18.821], [3.941, 0.697, 18.292], [9.182, 5.058, 20.011], [2.055, 0.819, 23.694], [9.055, 9.946, 22.228], [7.231, 2.232, 19.834], [2.06, 4.699, 22.228], [3.962, 9.389, 16.642], [9.053, 0.816, 23.701], [10.263, 0.648, 14.947], [5.616, 5.165, 20.065], [0.603, 5.937, 16.176], [3.457, 7.923, 10.568], [9.184, 1.59, 13.867], [6.606, 6.15, 17.501], [6.23, 0.392, 16.404], [5.959, 5.333, 14.006], [9.321, 0.314, 16.382], [7.075, 5.496, 19.084], [2.077, 0.372, 16.392], [8.257, 3.434, 16.874], [9.053, 3.258, 14.294], [1.356, 4.289, 14.976], [5.606, 8.973, 11.666], [5.267, 2.36, 19.987], [3.933, 4.217, 14.543], [0.825, 5.851, 18.663], [1.814, 0.41, 12.819], [10.516, 0.042, 17.655], [8.811, 6.371, 15.154], [4.321, 10.322, 9.808]]}, "run_times": ["melt and quench of 2 cells with the learned potential PET-MAD, 64 runs (164 atoms): 2,289 to 4,539 s each on 4 vCPUs (AMD EPYC, Intel Xeon).", "r²SCAN relaxation, 128 runs (164 atoms): 127 to 995 s each on 16 vCPUs (AMD EPYC, Intel Xeon).", "HSE06 single point, 4 runs (164 atoms): 463 to 758 s each on 16 vCPUs (AMD EPYC)."]}